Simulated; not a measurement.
{"formula": "Ti2TcRu", "space_group": "Fm-3m", "property": "optical response and colour of a metal", "method": {"name": "r²SCAN", "program": "dft", "known_error": "In our tests on 21 metals, its reflectance near 633 nm missed the measured one by 4 percentage points in the median, but by 19 to 28 in copper, TiN and AuAl₂, and in an earlier test by 38 in VN."}, "notes": ["The spectrum is that of independent particles, without local fields or spin–orbit coupling. The free electrons' damping isn't calculated, but taken as 0.1 eV. The transitions between bands are smeared by 0.1 eV, and their lifetimes, which would smooth peaks and dips, are left out.", "A reflectance is a flat surface's at normal incidence, and the colour is that of its mirror reflection in daylight. They and ε are means over polarisations. The film is free-standing and has that mean ε, and the sunlight is AM1.5G. The sphere is far smaller than the wavelength, and a value for a range is a mean over photon energy. The dip is the lowest clear local minimum from 390 to 750 nm, and its place is only rough.", "The lowest plasmon is taken as the first energy at which ε₁ rises through zero with an ε₂ under 2, or under 5 if that zero is sharp. The strongest peak of energy loss can lie far higher. Over 8 eV ε₁ often grazes zero, so the plasmon can be many eV wide, and another zero could have counted. Its energy hasn't been tested against measurement."], "structure": {"cell": {"a": 6.153}, "sites": [["Ti", "8c", 0.25, 0.25, 0.25], ["Tc", "4a", 0, 0, 0], ["Ru", "4b", 0.5, 0.5, 0.5]], "relaxed_in": "r²SCAN", "starting_structure": "a calculated one from the Materials Project"}, "values": {"unscreened_plasma_energy_of_free_electrons_eV": 6.37, "lowest_plasmon_eV": 10.92, "interband_onset_eV": null, "reflectance_percent": {"450 nm": 59, "550 nm": 64, "633 nm": 57, "650 nm": 56}, "permittivity_at_633_nm": {"ε1": 31, "ε2": 31}, "dip_in_reflectance": {"wavelength_nm": 460, "reflectance_percent": 59}, "interband_ε2": {"0.5 eV": 11, "0.75 eV": 15, "1 eV": 18, "1.25 eV": 10, "1.5 eV": 11, "2 eV": 34, "3 eV": 32, "5 eV": 15}, "colour_CIELAB": {"L*": 83, "a*": -3, "b*": 2, "C*": 4}, "sunlight_absorbed_by_an_opaque_piece_percent": 41, "daylight_through_a_10_nm_film_percent": 9, "absorption_of_a_small_sphere_in_water_um2_per_um3": {"400 to 700 nm": 6.6, "700 to 1350 nm": 5.2}, "mean_interband_ε2_from_800_to_2500_nm": 13}, "ground_state": {"method": "r²SCAN", "program": "dft", "energy_above_hull_meV_per_atom": 0, "magnetic_order": "none"}, "notes_on_the_results": {"notes": ["The mean ε₁ first rises through zero at 1.24 eV, but with an ε₂ of 12 that is too damped to count as a plasmon. The lowest zero that is sharp, or has little loss, is the plasmon at 10.92 eV.", "Up to 8 eV, the mean ε₂ of the transitions between bands has local peaks of 19 at 0.9 eV and 49 at 2.2 eV. It is already over 1 at 0.3 eV, the lowest energy that is looked at, so no onset is given. A clear window, in which it stays under 1 just above the plasmon, is looked for only where the plasmon lies under 5 eV.", "Between 0.5 and 5 eV, a small sphere of it in water absorbs with its most prominent peak at 1.24 eV, where its cross-section for each volume is 10 μm² per μm³ and ε is −0.04 + 12i. By 5 eV that cross-section has risen further, to 33. The sphere's plasmon needs ε₁ near −3.5 and a small ε₂."]}, "run_times": {"this_property": ["r²SCAN single point with independent-particle optics (4 atoms, 1,024 k-points, 67 bands, k·p interpolation between the k-points): 13 s on 4 vCPUs (AMD EPYC)."]}}